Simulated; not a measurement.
{"formula": "C11H9NO2Se", "space_group": "P-1", "property": "relaxed structure and formation energy", "method": {"name": "r²SCAN+rVV10", "program": "dft", "known_error": "On molecular and organic crystals with hydrogen in our tests, none with a Hubbard U, it put 14 formation energies 0.1 eV per atom below their measured enthalpies, and made volumes 5% too small, on average. Its competing phases and elements may have used any of our builds. Put on one zero, their energies agreed within 0.13 meV per atom in nine of ten, but about one magnetic run in fifty ended in another state."}, "notes": ["The hull is built from a list of measured and predicted phases of these elements, in the same method. Most of those were relaxed by a learned potential and then loosely by DFT, which in a few left the potential's cell as it was.", "The formation energy leaves out zero-point energy, which matters with so much hydrogen.", "The cohesive energy is relative to free atoms, and not to free molecules.", "An organic compound can lie far above the hull and still keep, since its bonds change only over high barriers.", "The groups are judged by their atoms' distances, and leave out bonds to metals.", "A label such as C1 counts that element's sites, in the structure's order.", "The formation energy is relative to graphite, H₂ molecules, O₂ molecules, N₂ molecules and trigonal Se.", "Our list of phases has no other structure of this formula, so none was compared.", "In a crystal of molecules, the gap in r²SCAN+rVV10 was typically 35 to 45% narrower than by G₀W₀ in our tests."], "values": {"formation_energy_eV_per_atom": 0.007, "energy_above_hull_meV_per_atom": 368, "cohesive_energy_eV_per_atom": 4.95, "band_gap_eV": 3.95, "gap_is_direct": false, "least_direct_gap_eV": 3.99, "density_g_per_cm3": 1.79, "volume_Å3_per_atom": 10.3, "magnetic_order": "none", "covalent_groups_of_non_metals_per_formula_unit": {"C11H9NO2Se": 1}, "dimensions_of_bonding": 0, "is_polar": false, "nearest_neighbours_Å": {"C–H": 1.08, "C–N": 1.32, "C–C": 1.38, "O–Se": 1.62}, "neighbours": {"C1, C3, C4, C5, C6, C7, C8 and C9": "1 H at 1.08 to 1.09 Å and 2 C at 1.38 to 1.39 Å (C–C–C 116 to 121°)", "C2": "2 C at 1.39 Å (123° apart) and 1 Se at 1.92 Å", "C10": "1 N at 1.32 Å, 1 C at 1.38 Å (N–C–C 127°) and 1 Se at 1.96 Å", "C11": "1 H at 1.08 Å, 1 N at 1.34 Å and 1 C at 1.39 Å (N–C–C 122°)", "H1, H2, H3, H4, H5, H6, H7, H8 and H9": "1 C at 1.08 to 1.09 Å", "O1 and O2": "1 Se at 1.62 to 1.63 Å", "N": "2 C at 1.32 and 1.34 Å (116° apart)", "Se": "2 O at 1.62 and 1.63 Å (117° apart) and 2 C at 1.92 and 1.96 Å"}, "lowest_mixture_of_other_formulas": [{"formula": "C", "share_of_atoms": 0.442}, {"formula": "H2O", "space_group": "R-3", "share_of_atoms": 0.175, "formation_energy_eV_per_atom": -1.067, "structure_is_from": "the Materials Project"}, {"formula": "NH3·H2O", "space_group": "Pbca", "share_of_atoms": 0.175, "formation_energy_eV_per_atom": -0.675}, {"formula": "(NH4)2Se5", "space_group": "P2_1/c", "share_of_atoms": 0.125, "formation_energy_eV_per_atom": -0.278, "structure_is_by_analogy": true}, {"formula": "CH4", "space_group": "I-43m", "share_of_atoms": 0.083, "formation_energy_eV_per_atom": -0.258, "structure_is_from": "the Materials Project"}], "energy_above_that_mixture_meV_per_atom": 368}, "measured": ["Measured at 123 K: a = 6.160 Å, b = 7.722 Å, c = 11.495 Å, α = 80.68°, β = 83.49° and γ = 74.61° (Gulati et al., Acta Crystallographica E, 2013; COD 2238884). The relaxed volume is 4.7% smaller. In the measured cell, the relaxed fractional coordinates put every atom but H within 0.15 Å of its measured place, and every H within 0.29 Å. A measured place of H is often rough, above all where it was found with X-rays, which hardly see H and put it too near the atom that it is bonded to.", "Measured: volume 10.81 Å³/atom (123 K, diffraction)."], "structure": {"cell": {"a": 6.042, "b": 7.715, "c": 11.147, "alpha": 80.52, "beta": 82.81, "gamma": 75.66}, "sites": [["C", "2i", 0.0351, 0.2598, 0.0989], ["C", "2i", 0.0924, 0.7548, 0.1264], ["C", "2i", 0.1359, 0.1764, 0.8958], ["C", "2i", 0.1977, 0.184, 0.0107], ["C", "2i", 0.1925, 0.6732, 0.9262], ["C", "2i", 0.2388, 0.6174, 0.6091], ["C", "2i", 0.2587, 0.6806, 0.0399], ["C", "2i", 0.3204, 0.7729, 0.5997], ["C", "2i", 0.3818, 0.4506, 0.6467], ["C", "2i", 0.4015, 0.5449, 0.3282], ["C", "2i", 0.4571, 0.2418, 0.3719], ["H", "2i", 0.0866, 0.2649, 0.1876], ["H", "2i", 0.0666, 0.6244, 0.5876], ["H", "2i", 0.2128, 0.905, 0.5721], ["H", "2i", 0.2618, 0.1181, 0.8264], ["H", "2i", 0.3189, 0.6166, 0.8567], ["H", "2i", 0.3733, 0.1284, 0.0326], ["H", "2i", 0.3276, 0.3253, 0.6536], ["H", "2i", 0.4362, 0.631, 0.06], ["H", "2i", 0.3886, 0.1233, 0.3762], ["O", "2i", 0.0401, 0.1955, 0.6235], ["O", "2i", 0.3385, 0.9269, 0.2627], ["N", "2i", 0.3174, 0.4012, 0.3355], ["Se", "2i", 0.1876, 0.7753, 0.2808]], "relaxed_in": "r²SCAN+rVV10", "before_relaxation": {"source": "a measured one from the Crystallography Open Database", "space_group": "P-1", "cell": {"a": 6.16, "b": 7.722, "c": 11.495, "alpha": 80.68, "beta": 83.49, "gamma": 74.61}, "sites": [["C", "2i", 0.0186, 0.2598, 0.0925], ["C", "2i", 0.1016, 0.7509, 0.125], ["C", "2i", 0.1244, 0.1864, 0.8953], ["C", "2i", 0.1842, 0.1913, 0.008], ["C", "2i", 0.2031, 0.6793, 0.9339], ["C", "2i", 0.2427, 0.6216, 0.6052], ["C", "2i", 0.2668, 0.6834, 0.0435], ["C", "2i", 0.3131, 0.7786, 0.6008], ["C", "2i", 0.3857, 0.4556, 0.6445], ["C", "2i", 0.4068, 0.5417, 0.323], ["C", "2i", 0.4755, 0.2315, 0.3646], ["H", "2i", 0.0587, 0.2646, 0.1691], ["H", "2i", 0.0978, 0.6274, 0.5816], ["H", "2i", 0.2166, 0.8929, 0.5741], ["H", "2i", 0.2344, 0.1419, 0.8351], ["H", "2i", 0.3147, 0.6334, 0.8749], ["H", "2i", 0.3373, 0.1479, 0.0267], ["H", "2i", 0.3426, 0.3453, 0.6487], ["H", "2i", 0.4201, 0.6407, 0.0618], ["H", "2i", 0.4304, 0.1223, 0.3673], ["O", "2i", 0.0283, 0.203, 0.6335], ["O", "2i", 0.3371, 0.923, 0.2578], ["N", "2i", 0.329, 0.3925, 0.3266], ["Se", "2i", 0.1957, 0.7696, 0.2755]]}}, "notes_on_the_results": {"notes": ["DFT reaches this structure both by itself and after a learned potential has taken the relaxation's first steps. No distortion of lower symmetry was looked for, except any that an order of spins or orbitals brings, so the crystal may be unstable against one.", "The strongest bonds, judged by their lengths, form separate C₁₁H₉O₂NSe groups, and the shortest contact between those is H–O at 2.22 Å. Between atoms other than H it is C–O at 3.15 Å.", "No moments survive from a start with parallel spins.", "The band gap is indirect, from the zone-boundary point k = (0.5, 0, 0.5) to a point near k = (−0.26, 0.28, 0.32). The least direct gap lies at a point near k = (−0.4, 0.18, 0.33). Here k is in the reciprocal axes of the conventional cell."]}, "run_times": {"relaxation_and_ground_state": ["The learned potential PET-MAD, first guess at the structure, which DFT may not use (48 atoms): 32 s on 4 vCPUs (AMD EPYC).", "r²SCAN+rVV10 single point, 2 runs (48 atoms, 24 k-points, spin-polarised): 15 to 20 s each on 16 vCPUs (Intel Xeon).", "r²SCAN+rVV10 relaxation, 5 runs (48 atoms): from 12 s (24 k-points, 2 steps) to 55 s (24 k-points, 14 steps) on 16 vCPUs (Intel Xeon), summing to 2.5 min.", "r²SCAN+rVV10 single point with band energies, 3 runs (48 atoms, 24 k-points): from 12 s (bands at 15 k-points) to 49 s (bands at 88 k-points) on 16 vCPUs (Intel Xeon), summing to 84 s.", "Together these used 75 vCPU-minutes."]}}